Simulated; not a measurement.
{"formula": "MgNiO2", "space_group": "P4/mmm", "property": "quasiparticle band gap", "method": {"name": "G₀W₀ from r²SCAN, without phonons or spin–orbit coupling, but for the values that name the coupling", "program": "VASP 6.6.1", "known_error": "In our tests on 16 magnetic insulators of 3d metals, G₀W₀ from r²SCAN missed the measured gap, mostly an optical one, by 0.35 eV on average and by 1.1 at worst, and was usually too narrow."}, "notes": ["The d orbitals of Ni are filled as in the ground state, but neither r²SCAN nor G₀W₀ has a U.", "Whether the gap is direct is judged in the zone of the magnetic cell, which is twice as large as the crystal's primitive cell and folds its bands.", "Excitations within a partly filled d shell can absorb light far below this gap.", "VASP gives the quasiparticle levels, in the ground state's magnetic order, and our own scripts extrapolate them in k-points and basis and interpolate them between k-points.", "The remaining notes are on the crystal's structure and ground state.", "r²SCAN+U can choose the wrong magnetic order, or give one to a crystal that really has none."], "caution": "Some of these results are doubtful; see the notes after them.", "values": {"band_gap_eV": 4.11, "gap_type": "indirect, but nearly direct", "least_direct_gap_eV": 4.14, "numerical_error_eV": 0.12, "band_gap_with_spin_orbit_eV": 4.11, "band_gap_in_r²SCAN_eV": 2.47, "quasiparticle_weight_at_valence_top": 0.66, "quasiparticle_weight_at_conduction_bottom": 0.66}, "structure": {"cell": {"a": 2.963, "c": 4.182}, "sites": [["Mg", "1a", 0, 0, 0], ["Ni", "1d", 0.5, 0.5, 0.5], ["O", "1b", 0, 0, 0.5], ["O", "1c", 0.5, 0.5, 0]], "relaxed_in": "r²SCAN+U (U = 2.4 eV on Ni)", "starting_structure": "a calculated one from the Open Quantum Materials Database"}, "ground_state": {"method": "r²SCAN+U", "program": "our DFT code", "energy_above_hull_meV_per_atom": 0, "band_gap_eV": 3.58, "magnetic_order": "antiferromagnetic"}, "notes_on_the_results": {"notes": ["Other k-points, in another valley or along a flat band, lie so near an edge in energy that whether the gap is direct is too close to tell.", "In r²SCAN+U the valence-band top lies elsewhere.", "By their charge within the atoms' spheres, the states at the top are 84% Ni d and 10% O p, and those at the bottom 79% Ni d. In these runs r²SCAN's own gap is 2.47 eV, and these two states lie 2.64 eV apart in it. The electrons' permittivity ε∞, in the RPA on r²SCAN's orbitals, is 5.2 on the finest mesh, and 4.5 on the one before. The quasiparticles' weights Z are 0.66 at the top and 0.66 at the bottom.", "Convergence: meshes of 9 and 16 k-points, with the screening and the empty bands cut off at 100 eV, put the two edge states 4.44 eV apart. Extrapolating the mesh changes that by +0.05 eV, and extrapolating the basis by −0.39 eV. These steps are numerical, and only their sum is G₀W₀'s gap. The basis's effect was found on a coarse mesh, with cutoffs of up to 400 eV, and carried to these states by a fit on their orbitals. The gap's numerical error is about ±0.12 eV, mostly from the k-mesh.", "With spin–orbit coupling and the spins along c, the gap is 4.11 eV. The shifts are those of like states in self-consistent r²SCAN+U, at the edges' k-points and others near them in energy. That run has a U of 4 eV, starts from the collinear filling of the d orbitals, and tries no other."]}, "run_times": {"this_property": ["Our DFT code, r²SCAN+U single point with band energies (8 atoms, 540 k-points, bands at 5 k-points, spin-polarised): 10 s on 4 vCPUs (AMD EPYC)."]}}